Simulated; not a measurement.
{"material": "amorphous Si₁₂Ge₈Te₈₀", "nominal_atomic_percent": {"Ge": 8.0, "Si": 12.0, "Te": 80.0}, "how_its_cells_were_made": "A learned potential (a NEP) cooled 6 melts of about 100 atoms (starting temperature 1200 K) at 0.7 K/ps, under 0.3 GPa, and another, PET-MAD, annealed them. VASP, in r²SCAN+rVV10 without spin, then relaxed each glass's atoms and volume at 0 K. The melts were cooled under a load, which was chosen to bring six trial glasses near their measured densities. So fast a quench leaves more disorder than a real glass has, and the composition may really crystallise or unmix.", "cell": "Number 3 of 6. One cell's values scatter about the glass's.", "atoms_in_the_cell": {"Ge": 8, "Si": 12, "Te": 80}, "structure": {"method": "A learned potential's quench, last relaxed in r²SCAN+rVV10 by our DFT code.", "cubic_cell_side_angstrom": 15.346, "positions_angstrom": {"Ge": [[13.8, 8.73, 15.17], [1.53, 8.31, 2.13], [6.78, 12.33, 3.81], [10.89, 6.41, 3.62], [6.44, 9.91, 12.04], [14.69, 0.26, 13.91], [13.9, 0.34, 3.3], [1.15, 2.8, 4.72]], "Si": [[8.44, 4.06, 2.03], [11.57, 6.03, 10.03], [12.48, 8.02, 6.7], [10.87, 1.7, 8.7], [3.41, 5.07, 6.56], [12.78, 4.11, 10.75], [8.5, 6.98, 10.42], [0.59, 3.46, 12.88], [8.3, 14.2, 0.78], [4.43, 7.5, 4.2], [14.59, 13.04, 11.27], [5.64, 6.22, 12.87]], "Te": [[5.32, 1.51, 11.82], [0.46, 14.26, 4.33], [8.41, 0.48, 2.81], [3.36, 4.35, 8.98], [3.69, 8.03, 0.56], [5.02, 7.06, 6.62], [15.0, 5.23, 11.33], [13.86, 2.82, 3.93], [4.2, 12.42, 3.3], [1.05, 5.36, 5.66], [10.42, 6.97, 12.07], [0.18, 6.09, 2.26], [3.98, 11.88, 7.76], [3.14, 6.69, 12.41], [3.21, 0.49, 1.99], [8.41, 5.6, 4.05], [6.19, 14.79, 14.9], [3.83, 1.46, 7.64], [14.21, 14.26, 0.82], [11.53, 14.78, 3.89], [10.57, 14.66, 7.92], [7.66, 2.8, 6.06], [6.06, 8.88, 2.87], [10.84, 9.02, 3.49], [10.2, 10.84, 12.56], [7.21, 12.47, 7.61], [1.28, 13.78, 9.98], [1.61, 13.66, 1.0], [8.51, 5.15, 15.11], [4.02, 10.66, 14.96], [11.05, 11.64, 15.07], [11.59, 5.3, 1.35], [4.36, 3.14, 5.21], [4.36, 5.34, 2.96], [6.51, 2.41, 2.12], [10.77, 12.91, 10.13], [10.32, 14.59, 14.71], [2.32, 8.9, 4.51], [11.63, 2.86, 12.62], [0.22, 11.59, 13.09], [4.81, 14.43, 10.5], [14.14, 2.76, 14.56], [3.88, 10.63, 12.23], [6.8, 2.14, 8.53], [3.68, 13.72, 5.71], [12.2, 12.16, 3.54], [1.84, 2.78, 1.57], [7.14, 10.12, 5.14], [7.74, 12.07, 12.72], [7.05, 8.11, 13.83], [11.26, 8.73, 0.4], [14.34, 9.66, 6.0], [15.02, 6.46, 14.92], [14.9, 14.68, 6.84], [10.42, 2.77, 6.47], [5.85, 4.31, 14.53], [1.33, 1.64, 11.32], [10.21, 9.0, 6.28], [6.71, 5.28, 10.8], [8.35, 11.88, 1.78], [9.62, 5.92, 8.42], [1.34, 11.34, 8.66], [3.23, 7.16, 9.71], [7.43, 14.54, 9.51], [0.97, 1.73, 7.31], [13.26, 2.49, 8.87], [13.78, 9.52, 12.67], [1.91, 15.3, 13.53], [7.53, 9.21, 9.74], [13.04, 14.88, 12.03], [12.87, 11.95, 6.28], [7.76, 0.75, 12.95], [12.62, 5.8, 5.51], [7.66, 14.22, 5.39], [9.52, 2.58, 10.66], [13.31, 7.62, 9.07], [13.21, 11.66, 9.63], [10.61, 2.76, 2.09], [15.22, 10.21, 1.43], [2.5, 4.12, 14.44]]}}, "density": {"method": "The volume that VASP's r²SCAN+rVV10 gave after the learned potential's quench.", "known_error": "It was about 4% under the measured density in 32 chalcogenide glasses and films.", "g_per_cm3": 5.11}, "thermal_conductivity": {"method": "Calculated by the harmonic theory of Allen and Feldman, in r²SCAN+rVV10 without spin, by our plane-wave PAW DFT code. That relaxed the cell's atoms again at its volume, to 0.003 eV/Å, and found its force constants by perturbation theory, at 300 eV and Γ. They were interpolated to 4×4×4 wavevectors. The long-ranged forces of the Born charges are left out in this cell, where the filled and empty levels at that k-point, which may be a defect's, lie within 0.5 eV, and the levels there are smeared by 0.05 eV. A mode's diffusivity sums its couplings to the others by the heat flux, and we gave that sum's delta function a Gaussian's standard deviation of 0.28 meV, which is four spacings of the lower half of the modes. The modes have Bose–Einstein statistics, and the structure is frozen at every temperature. Anharmonicity, the long free paths of sound waves, any electrons' heat and a film's interfaces are left out.", "known_error": "It usually reads low, and it failed its check on changes. For about 35 chalcogenide glasses and films at room temperature, it gave a median of about 0.75 of the measured value, and 0.6 to 1.15 for eight in ten. Most bulk selenides read about 0.7, as did Ge₂Sb₂Te₅, the best-measured film, while one laboratory's films and two Te-rich glasses mostly read high. It followed the changes among bulk Ge–Ga–Se glasses, but among like tellurides it did worse than assuming none. Other temperatures are unchecked, and many such glasses soften or crystallise below 600 K.", "at_300_k_w_per_m_k": 0.116, "along_x_y_and_z_at_300_k_w_per_m_k": [0.107, 0.121, 0.119], "by_temperature_w_per_m_k": {"100 K": 0.11, "150 K": 0.113, "200 K": 0.114, "250 K": 0.115, "300 K": 0.116, "400 K": 0.116, "500 K": 0.116, "600 K": 0.116}}, "run_times": ["r²SCAN+rVV10 relaxation, perturbation theory and Allen–Feldman sums in our DFT code (100 atoms): 3,429 s on 16 vCPUs (AMD EPYC)."]}